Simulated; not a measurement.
{"formula": "Li4GeO4", "space_group": "Cmcm", "property": "point defect", "of": {"defect": "interstitial Ge"}, "method": {"name": "HSE06 supercell at one k-point, with the atoms held where r²SCAN left them after a search in PBEsol, and corrected for its size", "program": "VASP 6.6.1, with our DFT code for the band gap and the permittivities, and pydefect 0.10.1 for the correction"}, "notes": ["Charges from +4 to −4 were calculated, in a supercell of 72 atoms whose images lie 9.5 Å apart. There, at one mean-value k-point, away from Γ, VASP relaxed 30 defect structures with PBEsol, and then, with r²SCAN, the best at each charge that the defect held. A relaxation stops, often at its first step in the second functional, once it is predicted to gain under 4 meV more in the first or 8 meV in the second, and that gain is counted. One that runs out of steps may have up to 50 meV left. The size correction (after Kumagai and Oba) uses a static permittivity of 6.5 to 7.4 by axis.", "The remaining notes are on the crystal's structure and ground state.", "The gap in r²SCAN is typically 20 to 30% too narrow, by our tests."], "caution": "Some of these results are doubtful; see the notes after them.", "structure": {"cell": {"a": 7.754, "b": 7.307, "c": 6.038}, "sites": [["Li", "8e", 0.1612, 0, 0], ["Li", "8g", 0.1474, 0.2721, 0.25], ["Ge", "4c", 0, 0.6601, 0.25], ["O", "8f", 0, 0.2042, 0.5067], ["O", "8g", 0.1951, 0.5366, 0.25]], "relaxed_in": "r²SCAN", "starting_structure": "a measured one from the Crystallography Open Database"}, "values": {"host_band_gap_eV": 6.19, "stable_charges": [4, 3, 2, 0, -1, -2], "transition_levels": [{"charges": "+4/+3", "above_valence_band_eV": 1.37, "below_conduction_band_eV": 4.82}, {"charges": "+3/+2", "above_valence_band_eV": 1.92, "below_conduction_band_eV": 4.27}, {"charges": "+2/0", "above_valence_band_eV": 3.79, "below_conduction_band_eV": 2.41}, {"charges": "0/-1", "above_valence_band_eV": 4.88, "below_conduction_band_eV": 1.31}, {"charges": "-1/-2", "above_valence_band_eV": 5.17, "below_conduction_band_eV": 1.02}]}, "ground_state": {"method": "r²SCAN", "program": "our DFT code", "energy_above_hull_meV_per_atom": 0, "magnetic_order": "none"}, "notes_on_the_results": {"notes": ["VASP then ran HSE06 on eight of the defect's structures and on the perfect cell, with the atoms held. Those are the states that were stable in r²SCAN or might become so, and the hybrid hasn't tested any other charge. The valence-band top is the perfect cell's highest level, moved by r²SCAN's step from its k-point to the true top, and the gap of 6.2 eV is HSE06's by our DFT code.", "As the Fermi level rises through the gap, the defect's charge goes from +4 to +3, then +2, then 0, then −1, then −2. (+4/+3) lies 1.37 eV above the valence-band top and 4.82 eV below the conduction-band bottom. (+3/+2) lies 1.92 eV above the valence-band top and 4.27 eV below the conduction-band bottom. (+2/0) lies 3.79 eV above the valence-band top and 2.41 eV below the conduction-band bottom. It takes more than one electron at once (negative U), and there the charge +1 lies 0.19 eV higher. (0/−1) lies 4.88 eV above the valence-band top and 1.31 eV below the conduction-band bottom. (−1/−2) lies 5.17 eV above the valence-band top and 1.02 eV below the conduction-band bottom.", "Counting from the valence-band top, the study from r²SCAN's energies, in the same gap, has (+4/+3) at 1.17 eV; (+3/+2) at 1.93 eV; (+2/0) at 3.71 eV; (0/−1) at 4.76 eV; (−1/−2) at 5.10 eV.", "At a charge of +2, it has 2 O at 1.83 to 2.04 Å, and one Li atom has moved 1.6 Å away from it. At a charge of +3, with one unpaired electron and 55% of the atoms' spin on one Ge and one O, it has 4 O at 1.84 to 2.02 Å, and one Li atom has moved 2.3 Å away from it. At a charge of 0, it has 3 O at 1.81 Å, and one Ge atom has moved 0.9 Å away from it. At a charge of +4, it has 5 O at 1.72 to 2.00 Å, and one Ge atom has moved 1.5 Å away from it. At a charge of −1, with one unpaired electron and 59% of the atoms' spin on three Ge and one O, it has 3 O at 1.85 Å, and one O atom has moved 1.4 Å off its site.", "Each charge's spin was chosen at a k-point that splits degenerate levels, and in PBEsol unless another came close there, so a higher one may be the true one. Only its likeliest places were calculated, so a lower one may have been missed. At a charge of +3 it has pushed one Li so far that it may have taken that atom's site, and left that atom as the interstitial. The two may then cost less apart. Only the nearest neighbours are listed, so longer bonds may be left out.", "HSE06 often makes so wide a gap too narrow, by a few tenths of an eV or, in the widest, by over 2 eV, so levels may lie further from one edge or both than is given, and one just inside the true gap may be missed.", "The remaining notes are on the crystal's structure and ground state.", "Learned potentials relaxed some other structures of this formula and put them higher, and DFT didn't calculate them, so one may still be lower."], "on_the_method": {"known_error": "This sort of defect wasn't checked systematically, but donors' levels deeper than 0.1 eV were 0.3 eV from measured ones on average, and anion vacancies' 0.5 eV."}}, "run_times": {"this_property": ["Our DFT code, r²SCAN single point (18 atoms, 60 k-points): 8 s on 4 vCPUs (Intel Xeon 6975P-C).", "Our DFT code, HSE06 single point (18 atoms, 32 k-points): 9 s on 16 vCPUs (AMD EPYC 9R45).", "Our DFT code, r²SCAN single point with band energies (18 atoms, 108 k-points, bands at 4 k-points): 9 s on 4 vCPUs (Intel Xeon 6975P-C).", "Our DFT code, r²SCAN DFPT Γ-point phonons, permittivity and Born charges with their ground state (18 atoms, 60 k-points, further k-points of its own for the field's response): 24 s on 16 vCPUs (AMD EPYC).", "pydefect, finite-size charge corrections, 40 runs: 2 to 4 s each on 4 vCPUs, summing to 97 s.", "Its runs, timed or not, include those on the perfect crystal, and the semilocal search for the defect's structures."]}}